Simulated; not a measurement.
{"formula": "AgMgVO4", "space_group": "Pnma", "property": "point defect", "of": {"defect": "Mo on V's site"}, "method": {"name": "r²SCAN supercell at one k-point, searched from several starting structures in PBEsol, relaxed in VASP, given its energies by single points in our DFT code, corrected for its size, and set against HSE06's band edges", "program": "VASP 6.6.1 for the supercells' structures, with our DFT code for their energies, our DFT code for the band edges and the permittivity, and pydefect 0.10.1 for the correction", "known_error": "Twenty donors' levels were 0.15 eV from measured ones on average, but the seven deeper than 0.1 eV were 0.4 off and the worst 1.4; formation energies were 0.5 eV off for Schottky and Frenkel pairs, nearly all in halides, and a like calculation of neutral oxygen vacancies was 0.8 eV off. All those tests but the oxygen vacancies' had VASP's energies for the supercells, and not our DFT code's. The cells weren't relaxed again in our DFT code, which would usually change the energies only slightly. A capture's relaxation and emission peak are more sensitive to that."}, "notes": ["Charges from +1 to −1 were calculated, in a supercell of 112 atoms whose images lie 11.6 Å apart. There, at one mean-value k-point, away from Γ, VASP relaxed eleven defect structures with PBEsol, and then, with r²SCAN, the best at each charge that the defect held. A relaxation stops, often at its first step in the second functional, once it is predicted to gain under 4 meV more in the first or 8 meV in the second, and that gain is counted. One that runs out of steps may have up to 50 meV left. The size correction (after Kumagai and Oba) uses a static permittivity of 13 to 30 by axis.", "Only the nearest neighbours are listed, so longer bonds may be left out. In such a compound of V, HSE06's gap may be too wide as well as too narrow, and the levels' depths err with it. The edges' error also passes into the formation energies of charged states, and of those with a shallow or localised carrier.", "The remaining notes are on the crystal's structure and ground state.", "r²SCAN puts Cu's and Ag's filled d levels too high, so such a compound's gap is typically 0.8 to 1.5 eV too narrow, and can close."], "caution": "Some of these results are doubtful; see the notes after them.", "values": {"host_band_gap_eV": 3.82, "stable_charges": [1, 0], "further_charges_may_be_stable": true, "transition_levels": [{"charges": "+1/0", "above_valence_band_eV": 2.99, "below_conduction_band_eV": 0.82}], "formation_energy_with_fermi_level_at_valence_band_top_eV": {"+1": -0.92, "0": 2.07}, "formation_energy_with_fermi_level_in_mid_gap_eV": 0.99, "growth_for_these_energies": {"chemical_potentials_from_elements_at_0_K_eV": {"Mo": -6.43, "V": -7.15}, "in_equilibrium_with": ["the phases into which the crystal would decompose, in its place", "elemental Ag", "solid Ag₃VO₄ from the Materials Project", "solid Mg₃V₂O₈ from the Materials Project", "solid MgMoO₄ from the Materials Project", "solid Mg₂V₂O₇ from the Materials Project"]}, "unpaired_electrons": {"+1": 0, "0": 1}, "capture_of_a_carrier": {"charge_before": 0, "captures": "hole", "zero_phonon_line_eV": 2.99, "relaxation_energy_eV": 0.8, "mean_phonon_energy_meV": 74, "huang_rhys_factor": 10.8, "classical_barrier_to_nonradiative_capture_eV": 1.5, "emission_peak_if_radiative_eV": 2.19, "emission_width_at_300_K_eV": 0.61}}, "structure": {"cell": {"a": 9.408, "b": 6.705, "c": 5.315}, "sites": [["Ag", "4c", 0.1507, 0.25, 0.4973], ["Mg", "4a", 0, 0, 0], ["V", "4c", 0.3218, 0.25, 0.023], ["O", "4c", 0.1348, 0.25, 0.0584], ["O", "4c", 0.3841, 0.25, 0.7141], ["O", "8d", 0.1144, 0.5516, 0.6833]], "relaxed_in": "r²SCAN", "starting_structure": "a calculated one from the Materials Project"}, "ground_state": {"method": "r²SCAN", "program": "our DFT code", "energy_above_hull_meV_per_atom": 11, "magnetic_order": "none"}, "notes_on_the_results": {"notes": ["Aligned by the mean electrostatic potential, HSE06's valence-band top lies 0.80 eV below r²SCAN's, and its conduction-band bottom 0.44 eV above r²SCAN's, whose gap is 2.58 eV with the supercell's settings. Unless it is said below, a deep level stays put while those edges move, so its depth changes by that edge's shift.", "The formation energies and levels are from single points in our DFT code with r²SCAN, at the same k-point, on the structures that VASP relaxed: the perfect cell's and the defect's at charges of +1, 0 and −1. The elements' energies are our DFT code's too, as the chemical potentials are. The structures, the spins, the orbitals that decide which states count and the relaxation that follows a capture are VASP's. So are r²SCAN's own gap and band edges above, and the energy by which the perfect crystal traps a carrier, which therefore compares only roughly with the energies here.", "At a charge of +1, it has 4 O at 1.75 to 1.81 Å, where V had 4 O at 1.69 to 1.77 Å. At a charge of 0, with one unpaired electron and 67% of the atoms' spin on one Mo, it has 4 O at 1.81 to 1.87 Å, where V had 4 O at 1.69 to 1.77 Å.", "By these energies the crystal can't form from O₂ at 1000 K and 1 bar (−1.10 eV for O), so, of the growths that its competing phases allow, the one that needs the least of that gas is taken, whether or not it is the best. These energies put the crystal 11 meV per atom above its competing phases of other formulas, which is within the functional's error, so it is taken as level with them, which narrows the chemical potentials' range or fixes them.", "At a charge of 0 the defect can capture a hole from the valence-band top, which frees 2.99 eV. The atoms then move, by 2.5 amu^½ Å in mass-weighted distance, and give 0.80 eV to phonons, so the emission peaks at 2.19 eV. Of that relaxation, 0.28 eV is the correction for the cell's size, mostly for the ions' polarisation beyond it. The motion and its forces are only those within the cell. By the forces that set off that motion, the phonons' mean energy is 74 meV, and so the Huang–Rhys factor is 11. That makes the band 0.57 eV wide at half its height in the cold, and 0.61 eV at 300 K. The two states' parabolas cross 1.5 eV up, which is the classical barrier to capture without light. Any error in HSE06's gap passes into these energies. Stiff modes rule the phonons' mean energy, so the Huang–Rhys factor is a lower bound. This isn't the light of a transition within Mo's own d or f shells, which wasn't calculated. The hole is taken from its band's edge, though by this method it first traps itself in this crystal, by 0.46 eV, which would lower the zero-phonon line by as much. In our tests in GaN, this method's emission peaks were 0.15 to 0.9 eV too low.", "Where Mo has a partly filled d or f shell, its levels are less sure, since r²SCAN misplaces such a shell. At a charge of −1 the extra electrons spread widely from each of the search's usual starting structures that settled in PBEsol, whose conduction band lies too low. A DX centre isn't ruled out.", "These numbers aren't settled, and are only for information. With the Fermi level at the valence-band top, the formation energy came out at 6.59 eV at a charge of −1.", "With the Fermi level less than 0.92 eV above the valence-band top its energy is below zero, so it would form until it had pushed the Fermi level back."]}, "run_times": {"this_property": ["Our DFT code, r²SCAN single point, 5 runs: from 16 s (28 atoms, 36 k-points) to 3.2 min (112 atoms, 1 k-point, spin-polarised) on 4 vCPUs, summing to 9.0 min.", "Our DFT code, HSE06 single point with band energies (28 atoms, 32 k-points, bands at 3 k-points): 2.3 min on 16 vCPUs (AMD EPYC).", "Our DFT code, r²SCAN single point with band energies (28 atoms, 64 k-points, bands at 4 k-points): 22 s on 4 vCPUs (AMD EPYC).", "Our DFT code, r²SCAN DFPT Γ-point phonons, permittivity and Born charges with their ground state (28 atoms, 48 k-points, further k-points of its own for the field's response): 2.2 min on 16 vCPUs (AMD EPYC).", "pydefect, finite-size charge corrections, 12 runs: 2 to 3 s each on 4 vCPUs (AMD EPYC), summing to 35 s.", "Its runs, timed or not, include those on the perfect crystal, and any on an element, but not those behind its hull of competing phases."]}}